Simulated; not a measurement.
{"material": "ScNi₂ on Ga₂AsSb(110)", "family": "metallic compounds on III–V and II–VI semiconductors", "design": {"semiconductor": "Ga2AsSb", "face": "(110)", "contact": "ScNi2"}, "name": "ScNi₂ on Ga₂AsSb(110)", "semiconductor": "Ga2AsSb", "semiconductor_face": "(110)", "contact": "ScNi2", "contact_structure": "relaxed from COD 1522484", "contact_space_group": "Fd-3m", "spin": "none, so any magnetic order is left out", "terminating_element": null, "segregated_element": null, "method": "Periodic cells of alternating semiconductor and contact, each with two interfaces and its own orientation of the contact, which takes the strain. The learned potential PET-MAD chose each cell's endings and arrangement. Our DFT code then relaxed all but the semiconductor's middle in r²SCAN (PAW, 480 eV). A barrier joins r²SCAN's Fermi level to the bulk's HSE06 band edges through the electrostatic potential in that middle, with spin–orbit coupling in the valence edge. It and the interface energy are means of the cell's two interfaces. The interface energy is against the bulk semiconductor and the strained contact, whose strain energy is the learned potential's, at the chemical potentials given, which are in the middle of any range that is left free, and against the pure element for any added atoms. That with no reservoir has each cell at the potentials that favour it least, of those that the two crystals allow with the difference between the two mixed elements held as given. A relaxation has settled once its forces are under 0.12 eV/Å and the next step promises under 0.03 eV, or once they are under 0.35 eV/Å and two steps have gained under 0.03 eV.", "check_against_measurements": {"summary": "This method failed its comparison with measurements on such contacts. Against 47 published barriers of cleanly laid contacts on III–V crystals, nearly all pure metals and two on an antimony-covered face, it was 0.30 eV off (root mean square), and 0.19 eV too low on average. The difference between two contacts on one crystal was 0.22 eV off, which is worse than the 0.17 eV of predicting none, though the difference between two semiconductors under one metal did beat that. These compounds, the ordered alloys and interface energies are unchecked. So these values are this method's, and aren't known to be a real contact's.", "properties": {}}, "notes": ["arsenic's chemical potential is against its layers as r²SCAN relaxed them, which lie much further apart than in grey arsenic", "every interface is clean and at 0 K; the search lets the outer 3 to 4 Å of each crystal mix, which for a reactive metal can take up most or all of the contact, as that may be only 11 Å thick", "the search is short and can miss the lowest arrangement, and the barriers have no image lowering or band bending", "the k-mesh is shifted to leave out the zone's centre, so states at a band's very edge aren't sampled; a negative barrier means that the Fermi level lies in the band, and its size is rough", "VASP supplied the band edges' small steps from the k-mesh to the true extrema, and the spin–orbit shift", "the two mixed elements' chemical potentials differ as the energies of formation of GaAs and GaSb do, or as nearly as the contact allows", "Ga₂AsSb is an ordered crystal, which stands for the alloy with equal parts", "a parent compound's calculated gap is 0.2 to 0.4 eV too narrow, so this crystal's is probably narrower than the real alloy's"], "caution": "Some of these results are doubtful; see the notes after them.", "electron_barrier_eV": -0.01, "hole_barrier_eV": 0.42, "hse06_band_gap_eV": 0.41, "interface_energy_J_per_m2": 0.13, "interface_energy_with_no_reservoir_J_per_m2": 0.53, "values_are": "means over the cells", "cells_without_a_result": 0, "barrier_standard_error_eV": 0.08, "barrier_standard_error_is": "from these cells' scatter", "chemical_potentials_against_the_elements_eV": {"Ga": -0.2, "As": -0.63, "Sb": -0.2, "Sc": -0.75, "Ni": -0.38}, "cells": [{"contact_face": "(110)", "contact_strains_percent": [-0.4, -0.4], "area_angstrom2": 98.6, "formula": "As27Ga50Ni66Sb24Sc39", "electron_barrier_eV": 0.15, "hole_barrier_eV": 0.26, "interface_energy_J_per_m2": 0.25, "rough_electron_barriers_at_the_semiconductors_upper_and_lower_faces_from_the_field_in_its_middle_eV": [0.1, 0.2], "k_mesh": [4, 2, 1], "largest_force_eV_per_angstrom": 0.046, "relaxation_settled": true, "thickest_mixed_layer_angstrom": 3.3, "contact_atoms": 105, "contact_atoms_over_3.6_angstrom_from_the_semiconductors": 62, "structure_from_the_learned_potential": {"lattice_angstrom": [[8.351, 0.0, 0.0], [0.0, 11.811, 0.0], [-1.577, 2.842, 40.525]], "species": ["Ni", "Ni", "Sc", "Ni", "Sc", "Sc", "Sc", "Sc", "Ni", "Ni", "Ni", "Sc", "Ni", "Ni", "Ni", "Ni", "Ni", "Ni", "As", "Ni", "Ni", "Ni", "Ni", "Sc", "Ga", "Sc", "Ni", "Sc", "Sc", "Sc", "As", "Ni", "As", "Ga", "Ga", "Sb", "Sc", "Sc", "Ga", "Ga", "Sb", "Sb", "Sb", "Ga", "As", "As", "As", "Ga", "As", "Ga", "Ga", "Ga", "Ga", "Ga", "Ga", "Ga", "Sb", "Sb", "Sb", "Sb", "As", "Ga", "As", "Ga", "As", "Ga", "As", "Ga", "Ga", "Sb", "Ga", "Sb", "Ga", "Sb", "Ga", "Sb", "As", "Ga", "As", "Ga", "As", "Ga", "As", "Ga", "Ga", "Sb", "Ga", "Sb", "Ga", "Sb", "Ga", "Sb", "As", "Ga", "As", "Ga", "As", "Ga", "As", "Ga", "Ga", "Sb", "Ga", "Sb", "Ga", "Sb", "Ga", "Sb", "As", "As", "As", "As", "Ga", "Ga", "Ga", "Ga", "Ga", "Ga", "Ga", "Ga", "Sb", "Sb", "Sb", "Sb", "Sc", "As", "Sc", "As", "Sc", "Ga", "Ga", "Ga", "As", "Ga", "As", "Ni", "Ni", "Ni", "Sc", "Ni", "Sc", "Ni", "Sc", "Sc", "Sc", "Ni", "Ni", "Ni", "Ni", "Ni", "Ni", "Ni", "Sc", "Sc", "Ni", "Ni", "Ni", "Ni", "Sc", "Ni", "Ni", "Sc", "Sc", "Sc", "Ni", "Ni", "Ni", "Ni", "Ni", "Ni", "Sc", "Sc", "Sc", "Sc", "Sc", "Sc", "Ni", "Ni", "Ni", "Ni", "Ni", "Ni", "Ni", "Ni", "Ni", "Ni", "Ni", "Ni", "Sc", "Sc", "Sc", "Sc", "Sc", "Sc", "Ni", "Ni", "Ni", "Ni", "Ni", "Ni", "Ni", "Ni", "Ni", "Ni", "Ni", "Ni"], "cartesian_positions_angstrom": [[8.001, 8.824, -17.12], [6.626, 10.868, -17.111], [1.19, 2.542, -17.092], [3.931, 3.004, -17.097], [3.895, 10.37, -17.088], [1.11, 11.321, -17.059], [6.757, 3.47, -17.046], [6.676, 6.466, -17.031], [2.524, 4.967, -17.032], [5.356, 1.058, -17.028], [1.106, 6.932, -16.986], [3.792, 7.392, -16.967], [4.619, 4.901, -15.878], [3.277, 1.088, -15.878], [0.44, 4.959, -15.861], [5.94, 8.895, -15.798], [1.56, 8.933, -15.66], [7.452, 0.865, -15.629], [7.847, 10.201, -15.143], [3.766, 8.919, -14.788], [5.221, 6.938, -14.706], [6.704, 4.977, -14.644], [2.679, 10.947, -14.624], [5.385, 2.531, -14.646], [1.289, 1.08, -14.589], [5.326, 11.327, -14.597], [8.147, 2.967, -14.563], [2.544, 3.569, -14.551], [7.801, 7.51, -14.333], [2.538, 6.692, -14.246], [4.597, 4.969, -13.482], [3.459, 1.165, -13.486], [0.467, 4.994, -13.447], [1.553, 9.274, -13.246], [5.459, 8.945, -13.209], [7.347, 1.172, -12.864], [3.531, 10.786, -11.939], [6.659, 4.294, -11.873], [4.926, 1.94, -11.796], [0.574, 11.097, -11.647], [2.832, 7.528, -11.427], [2.146, 1.571, -11.429], [6.424, 7.306, -11.386], [0.515, 6.27, -11.153], [4.089, 4.715, -9.515], [8.287, 4.429, -9.471], [4.306, 10.44, -9.349], [5.764, 2.925, -9.499], [0.07, 10.287, -9.35], [2.132, 3.226, -9.351], [6.311, 8.961, -9.32], [2.245, 9.013, -9.275], [4.168, 5.764, -7.295], [8.306, 5.777, -7.325], [0.05, 11.725, -7.326], [4.208, 11.732, -7.274], [2.116, 1.511, -7.336], [6.287, 1.502, -7.364], [2.084, 7.339, -7.28], [6.241, 7.354, -7.271], [0.0, 10.334, -5.22], [6.264, 8.96, -5.22], [0.0, 4.429, -5.22], [6.264, 3.055, -5.22], [4.176, 10.334, -5.22], [2.088, 8.96, -5.22], [4.176, 4.429, -5.22], [2.088, 3.055, -5.22], [0.0, 11.708, -3.132], [6.264, 7.381, -3.132], [0.0, 5.803, -3.132], [6.264, 1.476, -3.132], [4.176, 11.708, -3.132], [2.088, 7.381, -3.132], [4.176, 5.803, -3.132], [2.088, 1.476, -3.132], [0.0, 10.334, -1.044], [6.264, 8.96, -1.044], [0.0, 4.429, -1.044], [6.264, 3.055, -1.044], [4.176, 10.334, -1.044], [2.088, 8.96, -1.044], [4.176, 4.429, -1.044], [2.088, 3.055, -1.044], [0.0, 11.708, 1.044], [6.264, 7.381, 1.044], [0.0, 5.803, 1.044], [6.264, 1.476, 1.044], [4.176, 11.708, 1.044], [2.088, 7.381, 1.044], [4.176, 5.803, 1.044], [2.088, 1.476, 1.044], [0.0, 10.334, 3.132], [6.264, 8.96, 3.132], [0.0, 4.429, 3.132], [6.264, 3.055, 3.132], [4.176, 10.334, 3.132], [2.088, 8.96, 3.132], [4.176, 4.429, 3.132], [2.088, 3.055, 3.132], [0.0, 11.708, 5.22], [6.264, 7.381, 5.22], [0.0, 5.803, 5.22], [6.264, 1.476, 5.22], [4.176, 11.708, 5.22], [2.088, 7.381, 5.22], [4.176, 5.803, 5.22], [2.088, 1.476, 5.22], [4.175, 10.233, 7.223], [0.012, 10.33, 7.202], [8.337, 4.483, 7.326], [4.174, 4.465, 7.365], [2.056, 3.063, 7.354], [6.328, 8.929, 7.343], [2.037, 8.926, 7.317], [6.288, 3.043, 7.356], [4.192, 11.964, 8.897], [8.262, 5.871, 9.427], [4.105, 6.098, 9.294], [0.168, 11.336, 9.443], [1.992, 1.484, 9.493], [6.395, 1.443, 9.553], [1.951, 7.606, 9.624], [6.257, 7.635, 9.699], [6.493, 10.674, 11.236], [8.079, 4.037, 11.161], [4.128, 2.154, 11.276], [3.862, 5.016, 11.578], [1.411, 9.728, 11.765], [1.815, 3.618, 12.481], [5.894, 3.904, 12.535], [7.119, 7.946, 12.41], [0.135, 11.856, 12.667], [3.046, 7.62, 12.48], [4.23, 11.556, 12.465], [7.808, 9.786, 13.644], [6.374, 11.689, 13.8], [3.711, 3.739, 13.925], [4.817, 9.365, 13.878], [5.128, 1.853, 13.744], [7.842, 2.386, 13.754], [0.968, 7.822, 13.633], [8.126, 5.494, 13.579], [5.135, 6.292, 13.839], [2.328, 1.054, 13.868], [2.382, 5.74, 13.816], [5.902, 3.891, 14.936], [1.527, 3.774, 14.92], [7.194, 7.807, 14.9], [3.063, 7.732, 14.97], [0.124, 11.765, 15.072], [4.411, 11.774, 15.087], [1.177, 9.434, 15.742], [3.707, 2.403, 16.182], [6.539, 5.841, 16.161], [5.135, 7.803, 16.176], [0.906, 1.886, 16.225], [7.901, 3.873, 16.203], [6.589, 10.196, 16.203], [3.755, 9.778, 16.263], [2.318, 11.764, 16.284], [3.711, 5.333, 16.234], [6.497, 1.391, 16.26], [0.935, 6.383, 16.166], [1.646, 3.867, 17.379], [4.409, 11.747, 17.45], [7.234, 7.814, 17.369], [5.814, 3.878, 17.405], [0.217, 11.727, 17.456], [3.031, 7.796, 17.394], [7.919, 5.351, 18.595], [2.327, 1.384, 18.632], [5.098, 9.297, 18.619], [5.138, 6.339, 18.615], [7.9, 2.396, 18.644], [2.248, 10.206, 18.571], [3.732, 3.874, 18.625], [6.486, 11.728, 18.657], [0.94, 7.807, 18.598], [2.33, 5.832, 18.604], [5.121, 1.91, 18.646], [7.883, 9.754, 18.636], [5.817, 3.879, 19.863], [0.21, 11.721, 19.879], [3.031, 7.797, 19.82], [1.641, 3.857, 19.815], [4.378, 11.747, 19.849], [7.208, 7.786, 19.816], [3.752, 5.36, 21.051], [6.484, 1.386, 21.045], [0.942, 9.29, 21.066], [0.963, 6.344, 21.003], [3.714, 2.399, 21.036], [6.488, 10.234, 21.051], [7.923, 3.878, 21.049], [2.288, 11.715, 21.059], [5.121, 7.807, 21.039], [6.526, 5.84, 21.064], [0.928, 1.89, 21.052], [3.705, 9.769, 21.029], [1.676, 3.862, 22.24], [4.346, 11.726, 22.254], [7.219, 7.824, 22.258], [5.869, 3.873, 22.33], [0.216, 11.751, 22.33], [3.034, 7.818, 22.253]]}, "structure_relaxed_in_r2scan": {"lattice_angstrom": [[8.351, 0.0, 0.0], [0.0, 11.811, 0.0], [-1.582, 2.82, 40.521]], "species": ["Ni", "Ni", "Sc", "Ni", "Sc", "Sc", "Sc", "Sc", "Ni", "Ni", "Ni", "Sc", "Ni", "Ni", "Ni", "Ni", "Ni", "Ni", "As", "Ni", "Ni", "Ni", "Ni", "Sc", "Ga", "Sc", "Ni", "Sc", "Sc", "Sc", "As", "Ni", "As", "Ga", "Ga", "Sb", "Sc", "Sc", "Ga", "Ga", "Sb", "Sb", "Sb", "Ga", "As", "As", "As", "Ga", "As", "Ga", "Ga", "Ga", "Ga", "Ga", "Ga", "Ga", "Sb", "Sb", "Sb", "Sb", "As", "Ga", "As", "Ga", "As", "Ga", "As", "Ga", "Ga", "Sb", "Ga", "Sb", "Ga", "Sb", "Ga", "Sb", "As", "Ga", "As", "Ga", "As", "Ga", "As", "Ga", "Ga", "Sb", "Ga", "Sb", "Ga", "Sb", "Ga", "Sb", "As", "Ga", "As", "Ga", "As", "Ga", "As", "Ga", "Ga", "Sb", "Ga", "Sb", "Ga", "Sb", "Ga", "Sb", "As", "As", "As", "As", "Ga", "Ga", "Ga", "Ga", "Ga", "Ga", "Ga", "Ga", "Sb", "Sb", "Sb", "Sb", "Sc", "As", "Sc", "As", "Sc", "Ga", "Ga", "Ga", "As", "Ga", "As", "Ni", "Ni", "Ni", "Sc", "Ni", "Sc", "Ni", "Sc", "Sc", "Sc", "Ni", "Ni", "Ni", "Ni", "Ni", "Ni", "Ni", "Sc", "Sc", "Ni", "Ni", "Ni", "Ni", "Sc", "Ni", "Ni", "Sc", "Sc", "Sc", "Ni", "Ni", "Ni", "Ni", "Ni", "Ni", "Sc", "Sc", "Sc", "Sc", "Sc", "Sc", "Ni", "Ni", "Ni", "Ni", "Ni", "Ni", "Ni", "Ni", "Ni", "Ni", "Ni", "Ni", "Sc", "Sc", "Sc", "Sc", "Sc", "Sc", "Ni", "Ni", "Ni", "Ni", "Ni", "Ni", "Ni", "Ni", "Ni", "Ni", "Ni", "Ni"], "cartesian_positions_angstrom": [[8.017, 8.824, -17.13], [6.619, 10.895, -17.121], [1.184, 2.539, -17.078], [3.934, 3.02, -17.081], [3.9, 10.377, -17.09], [1.118, 11.337, -17.056], [6.746, 3.48, -17.067], [6.682, 6.483, -17.054], [2.521, 4.968, -17.034], [5.358, 1.077, -17.042], [1.109, 6.927, -16.988], [3.794, 7.41, -16.968], [4.635, 4.947, -15.892], [3.288, 1.086, -15.874], [0.428, 4.941, -15.872], [5.92, 8.9, -15.816], [1.603, 8.967, -15.694], [7.468, 0.899, -15.643], [7.833, 10.183, -15.193], [3.776, 8.917, -14.759], [5.245, 6.955, -14.728], [6.72, 4.984, -14.678], [2.692, 10.947, -14.626], [5.395, 2.552, -14.658], [1.306, 1.058, -14.55], [5.324, 11.319, -14.61], [8.155, 2.966, -14.561], [2.544, 3.566, -14.58], [7.824, 7.482, -14.365], [2.546, 6.683, -14.277], [4.612, 4.996, -13.5], [3.478, 1.165, -13.463], [0.488, 4.992, -13.444], [1.567, 9.216, -13.271], [5.507, 8.954, -13.199], [7.347, 1.127, -12.908], [3.527, 10.736, -11.954], [6.683, 4.316, -11.906], [4.914, 1.977, -11.803], [0.588, 11.068, -11.648], [2.819, 7.493, -11.408], [2.134, 1.524, -11.412], [6.374, 7.289, -11.374], [0.491, 6.281, -11.115], [4.081, 4.736, -9.493], [8.263, 4.387, -9.461], [4.301, 10.438, -9.346], [5.742, 2.921, -9.512], [0.06, 10.279, -9.343], [2.141, 3.228, -9.354], [6.307, 8.957, -9.321], [2.244, 9.02, -9.264], [4.157, 5.768, -7.288], [8.295, 5.77, -7.327], [0.041, 11.728, -7.322], [4.204, 11.738, -7.265], [2.111, 1.51, -7.34], [6.285, 1.502, -7.365], [2.07, 7.335, -7.278], [6.234, 7.354, -7.27], [0.0, 10.334, -5.22], [6.264, 8.96, -5.22], [0.0, 4.429, -5.22], [6.264, 3.055, -5.22], [4.176, 10.334, -5.22], [2.088, 8.96, -5.22], [4.176, 4.429, -5.22], [2.088, 3.055, -5.22], [0.0, 11.708, -3.132], [6.264, 7.381, -3.132], [0.0, 5.803, -3.132], [6.264, 1.476, -3.132], [4.176, 11.708, -3.132], [2.088, 7.381, -3.132], [4.176, 5.803, -3.132], [2.088, 1.476, -3.132], [0.0, 10.334, -1.044], [6.264, 8.96, -1.044], [0.0, 4.429, -1.044], [6.264, 3.055, -1.044], [4.176, 10.334, -1.044], [2.088, 8.96, -1.044], [4.176, 4.429, -1.044], [2.088, 3.055, -1.044], [0.0, 11.708, 1.044], [6.264, 7.381, 1.044], [0.0, 5.803, 1.044], [6.264, 1.476, 1.044], [4.176, 11.708, 1.044], [2.088, 7.381, 1.044], [4.176, 5.803, 1.044], [2.088, 1.476, 1.044], [0.0, 10.334, 3.132], [6.264, 8.96, 3.132], [0.0, 4.429, 3.132], [6.264, 3.055, 3.132], [4.176, 10.334, 3.132], [2.088, 8.96, 3.132], [4.176, 4.429, 3.132], [2.088, 3.055, 3.132], [0.0, 11.708, 5.22], [6.264, 7.381, 5.22], [0.0, 5.803, 5.22], [6.264, 1.476, 5.22], [4.176, 11.708, 5.22], [2.088, 7.381, 5.22], [4.176, 5.803, 5.22], [2.088, 1.476, 5.22], [4.179, 10.215, 7.204], [0.016, 10.327, 7.193], [8.352, 4.485, 7.342], [4.191, 4.475, 7.362], [2.082, 3.068, 7.354], [6.339, 8.922, 7.358], [2.033, 8.918, 7.325], [6.298, 3.044, 7.359], [4.196, 11.953, 8.865], [8.293, 5.878, 9.463], [4.133, 6.105, 9.303], [0.171, 11.329, 9.435], [1.995, 1.46, 9.481], [6.414, 1.424, 9.539], [1.981, 7.621, 9.64], [6.29, 7.652, 9.728], [6.526, 10.664, 11.254], [8.089, 3.974, 11.158], [4.146, 2.143, 11.248], [3.882, 5.011, 11.56], [1.454, 9.758, 11.806], [1.838, 3.641, 12.486], [5.87, 3.929, 12.541], [7.118, 7.969, 12.446], [0.138, 11.886, 12.653], [3.026, 7.598, 12.493], [4.233, 11.57, 12.48], [7.818, 9.818, 13.646], [6.381, 11.726, 13.801], [3.691, 3.738, 13.983], [4.818, 9.381, 13.897], [5.122, 1.869, 13.768], [7.808, 2.401, 13.758], [0.964, 7.814, 13.642], [8.109, 5.505, 13.556], [5.122, 6.292, 13.844], [2.329, 1.067, 13.896], [2.345, 5.741, 13.837], [5.871, 3.881, 14.956], [1.516, 3.768, 14.929], [7.194, 7.815, 14.922], [3.056, 7.724, 14.985], [0.112, 11.752, 15.066], [4.42, 11.785, 15.095], [1.178, 9.44, 15.734], [3.707, 2.41, 16.203], [6.526, 5.835, 16.171], [5.126, 7.806, 16.185], [0.89, 1.887, 16.229], [7.891, 3.871, 16.205], [6.603, 10.187, 16.195], [3.753, 9.78, 16.262], [2.314, 11.765, 16.292], [3.698, 5.343, 16.243], [6.492, 1.394, 16.263], [0.911, 6.383, 16.147], [1.638, 3.859, 17.383], [4.404, 11.74, 17.446], [7.214, 7.799, 17.378], [5.808, 3.882, 17.411], [0.216, 11.731, 17.453], [3.024, 7.798, 17.393], [7.911, 5.346, 18.596], [2.315, 1.376, 18.635], [5.088, 9.302, 18.613], [5.138, 6.34, 18.618], [7.899, 2.392, 18.656], [2.239, 10.2, 18.572], [3.727, 3.87, 18.631], [6.483, 11.723, 18.652], [0.933, 7.799, 18.591], [2.323, 5.832, 18.608], [5.116, 1.905, 18.644], [7.884, 9.752, 18.623], [5.822, 3.877, 19.859], [0.211, 11.716, 19.876], [3.024, 7.797, 19.817], [1.639, 3.856, 19.817], [4.376, 11.744, 19.844], [7.212, 7.788, 19.814], [3.737, 5.357, 21.029], [6.475, 1.375, 21.046], [0.94, 9.287, 21.062], [0.958, 6.34, 21.01], [3.712, 2.394, 21.025], [6.49, 10.228, 21.028], [7.922, 3.871, 21.05], [2.292, 11.711, 21.057], [5.119, 7.802, 21.034], [6.521, 5.835, 21.06], [0.928, 1.89, 21.056], [3.701, 9.767, 21.028], [1.671, 3.865, 22.249], [4.357, 11.728, 22.253], [7.222, 7.814, 22.252], [5.861, 3.862, 22.31], [0.209, 11.728, 22.313], [3.025, 7.803, 22.242]]}}, {"contact_face": "(111)", "contact_strains_percent": [-0.4, -2.4], "area_angstrom2": 98.6, "formula": "As24Ga49Ni65Sb24Sc38", "electron_barrier_eV": -0.14, "hole_barrier_eV": 0.55, "interface_energy_J_per_m2": 0.24, "rough_electron_barriers_at_the_semiconductors_upper_and_lower_faces_from_the_field_in_its_middle_eV": [-0.21, -0.07], "k_mesh": [4, 2, 1], "largest_force_eV_per_angstrom": 0.039, "relaxation_settled": true, "thickest_mixed_layer_angstrom": 2.3, "contact_atoms": 103, "contact_atoms_over_3.6_angstrom_from_the_semiconductors": 66, "structure_from_the_learned_potential": {"lattice_angstrom": [[-8.351, 0.0, 0.0], [-4.176, -11.811, 0.0], [2.957, 1.51, 39.359]], "species": ["Ni", "Ni", "Ni", "Ni", "Ni", "Ni", "Ni", "Ni", "Ni", "Ni", "Ni", "Ni", "Ni", "Ni", "Ni", "Sc", "Sc", "Sc", "Sc", "Sc", "Ga", "Ni", "Ni", "Ni", "Ni", "Ni", "Sc", "Sc", "Sc", "Ga", "Ga", "Sb", "Ga", "Sb", "Sb", "Sc", "Sb", "As", "As", "As", "As", "Ga", "Ga", "Ga", "Ga", "Ga", "Ga", "Ga", "Ga", "Sb", "Sb", "Sb", "Sb", "As", "Ga", "As", "Ga", "As", "Ga", "As", "Ga", "Ga", "Sb", "Ga", "Sb", "Ga", "Sb", "Ga", "Sb", "As", "Ga", "As", "Ga", "As", "Ga", "As", "Ga", "Ga", "Sb", "Ga", "Sb", "Ga", "Sb", "Ga", "Sb", "As", "Ga", "As", "Ga", "As", "Ga", "As", "Ga", "Ga", "Sb", "Ga", "Sb", "Ga", "Sb", "Ga", "Sb", "As", "As", "As", "As", "Ga", "Ga", "Ga", "Ga", "Ga", "Ga", "Ga", "Sb", "Ga", "Sb", "Sb", "Sb", "Sc", "As", "As", "Ga", "As", "Ga", "As", "Ga", "Sc", "Sc", "Sc", "Ni", "Ni", "Ni", "Ni", "Ni", "Ga", "Ga", "Sc", "Sc", "Sc", "Sc", "Sc", "Ni", "Ni", "Ni", "Ni", "Ni", "Ni", "Ni", "Ni", "Ni", "Ni", "Ni", "Ni", "Ni", "Ni", "Ni", "Sc", "Sc", "Sc", "Sc", "Sc", "Ni", "Ni", "Ni", "Ni", "Ni", "Sc", "Sc", "Sc", "Sc", "Sc", "Ni", "Ni", "Ni", "Ni", "Ni", "Ni", "Ni", "Ni", "Ni", "Ni", "Ni", "Ni", "Ni", "Ni", "Ni", "Sc", "Sc", "Sc", "Sc", "Sc", "Ni", "Ni", "Ni", "Ni", "Ni", "Sc", "Sc", "Sc", "Sc", "Sc"], "cartesian_positions_angstrom": [[-3.076, 0.046, -15.911], [-5.178, -10.589, -15.863], [-3.006, -2.341, -15.858], [-7.226, 0.007, -15.845], [-11.419, -9.434, -15.81], [-5.153, -1.196, -15.828], [-3.04, -4.693, -15.75], [-7.246, -2.354, -15.766], [-9.292, -3.526, -15.739], [-7.259, -9.418, -15.721], [-3.08, -7.066, -15.71], [-9.336, -8.258, -15.665], [-7.241, -7.067, -15.594], [-5.146, -5.925, -15.584], [-7.216, -4.708, -15.564], [-0.851, -0.821, -14.341], [-9.615, -5.829, -14.166], [-4.987, -8.568, -14.183], [-4.834, -3.767, -14.088], [-9.715, -10.749, -14.131], [-3.69, -1.132, -13.84], [-6.453, -1.328, -13.806], [-6.846, -10.726, -13.797], [-10.734, -8.203, -13.725], [-2.199, -3.144, -13.756], [-6.64, -5.996, -13.511], [-7.954, -8.334, -13.322], [-7.896, -3.393, -13.257], [-3.878, -6.642, -11.938], [-7.707, -0.551, -11.896], [-5.195, -1.769, -11.874], [-11.122, -9.638, -11.758], [-8.192, -6.032, -11.582], [-5.88, -10.109, -11.628], [-2.054, -4.378, -11.594], [-2.206, -1.226, -11.512], [-5.833, -4.603, -11.4], [-8.343, -7.35, -9.442], [-8.329, -1.435, -9.466], [-4.139, -1.448, -9.449], [-4.168, -7.241, -9.313], [-6.209, -8.654, -9.4], [-10.506, -8.662, -9.364], [-6.266, -2.874, -9.373], [-2.064, -2.951, -9.302], [-8.325, -6.042, -7.309], [-8.351, -0.094, -7.314], [-4.161, -0.081, -7.292], [-4.209, -5.987, -7.247], [-10.43, -10.336, -7.354], [-6.256, -10.318, -7.358], [-2.074, -4.488, -7.255], [-6.279, -4.425, -7.282], [-8.351, -7.381, -5.22], [-10.439, -8.755, -5.22], [-4.176, -7.381, -5.22], [-6.264, -8.755, -5.22], [-4.176, -1.476, -5.22], [-6.264, -2.85, -5.22], [-8.351, -1.476, -5.22], [-2.088, -2.85, -5.22], [-8.351, -6.008, -3.132], [-10.439, -10.334, -3.132], [-4.176, -6.008, -3.132], [-6.264, -10.334, -3.132], [-4.176, -0.103, -3.132], [-6.264, -4.429, -3.132], [-8.351, -0.103, -3.132], [-2.088, -4.429, -3.132], [-8.351, -7.381, -1.044], [-10.439, -8.755, -1.044], [-4.176, -7.381, -1.044], [-6.264, -8.755, -1.044], [-4.176, -1.476, -1.044], [-6.264, -2.85, -1.044], [-8.351, -1.476, -1.044], [-2.088, -2.85, -1.044], [-8.351, -6.008, 1.044], [-10.439, -10.334, 1.044], [-4.176, -6.008, 1.044], [-6.264, -10.334, 1.044], [-4.176, -0.103, 1.044], [-6.264, -4.429, 1.044], [-8.351, -0.103, 1.044], [-2.088, -4.429, 1.044], [-8.351, -7.381, 3.132], [-10.439, -8.755, 3.132], [-4.176, -7.381, 3.132], [-6.264, -8.755, 3.132], [-4.176, -1.476, 3.132], [-6.264, -2.85, 3.132], [-8.351, -1.476, 3.132], [-2.088, -2.85, 3.132], [-8.351, -6.008, 5.22], [-10.439, -10.334, 5.22], [-4.176, -6.008, 5.22], [-6.264, -10.334, 5.22], [-4.176, -0.103, 5.22], [-6.264, -4.429, 5.22], [-8.351, -0.103, 5.22], [-2.088, -4.429, 5.22], [-4.2, -7.372, 7.262], [-4.192, -1.54, 7.287], [-8.349, -7.37, 7.302], [-8.341, -1.502, 7.312], [-10.446, -8.693, 7.261], [-2.083, -2.848, 7.292], [-6.261, -8.772, 7.312], [-6.3, -2.902, 7.365], [-3.936, -0.084, 9.208], [-8.215, -0.136, 9.358], [-4.253, -6.086, 9.374], [-10.318, -10.317, 9.304], [-8.526, -6.032, 9.405], [-6.008, -10.233, 9.46], [-2.224, -4.228, 9.549], [-6.385, -4.374, 9.61], [-8.038, -10.025, 11.336], [-4.395, -7.548, 11.415], [-8.538, -7.403, 11.525], [-10.734, -8.937, 11.591], [-8.454, -0.988, 11.666], [-4.744, -3.77, 11.691], [-4.328, -0.923, 11.677], [-8.092, -3.735, 11.774], [-2.348, -5.829, 11.92], [-2.218, -2.423, 12.441], [-10.608, -11.474, 13.056], [-3.75, -9.169, 13.55], [-7.694, -6.694, 13.609], [-7.829, -11.318, 13.572], [-7.699, -2.196, 13.591], [-3.657, -4.343, 13.65], [-6.449, -9.149, 13.647], [-6.411, -4.429, 13.682], [-4.89, -6.758, 14.008], [-0.974, 0.212, 14.0], [-9.298, -8.801, 14.086], [-4.929, -2.036, 14.173], [-9.188, -4.509, 14.29], [-7.109, -0.846, 15.52], [-11.286, -10.299, 15.522], [-0.84, -2.04, 15.566], [-9.209, -11.482, 15.557], [-2.93, -5.598, 15.623], [-2.925, -0.871, 15.57], [-2.899, -3.217, 15.623], [-5.01, -9.122, 15.623], [-2.948, -7.939, 15.649], [-7.116, -7.924, 15.665], [-7.096, -5.594, 15.718], [-7.106, -3.192, 15.714], [-4.994, -4.391, 15.721], [-7.145, -10.325, 15.682], [-9.191, -6.752, 15.728], [-9.188, -4.384, 17.203], [-5.019, -2.032, 17.124], [-5.01, -11.479, 17.019], [-9.194, -9.136, 17.072], [-5.032, -6.758, 17.092], [-6.386, -9.102, 17.629], [-10.612, -6.741, 17.647], [-6.419, -4.39, 17.695], [-2.215, -2.038, 17.595], [-10.581, -11.488, 17.556], [-7.788, -6.772, 18.175], [-3.622, -4.402, 18.144], [-7.79, -2.007, 18.132], [-7.763, -11.484, 18.103], [-3.612, -9.118, 18.097], [-5.697, -7.929, 19.66], [-9.886, -5.572, 19.657], [-5.698, -3.215, 19.658], [-1.522, -0.851, 19.567], [-9.868, -10.301, 19.562], [-5.69, -10.295, 19.581], [-9.879, -7.933, 19.608], [-5.705, -5.57, 19.672], [-1.528, -3.204, 19.638], [-5.69, -0.857, 19.605], [-7.781, -9.115, 19.604], [-3.62, -6.743, 19.655], [-7.794, -4.39, 19.692], [-3.603, -2.034, 19.606], [-11.958, -11.481, 19.558], [-7.801, -6.733, 21.155], [-3.605, -4.372, 21.145], [-7.801, -2.062, 21.106], [-7.754, -11.483, 21.071], [-3.607, -9.109, 21.062], [-4.992, -11.497, 21.529], [-9.166, -9.116, 21.566], [-4.986, -6.709, 21.673], [-9.223, -4.383, 21.675], [-4.949, -2.064, 21.636], [-6.353, -9.102, 22.161], [-10.594, -6.723, 22.189], [-6.339, -4.393, 22.227], [-2.211, -2.031, 22.235], [-10.548, -11.507, 22.056]]}, "structure_relaxed_in_r2scan": {"lattice_angstrom": [[-8.351, 0.0, 0.0], [-4.176, -11.811, 0.0], [2.95, 1.502, 39.36]], "species": ["Ni", "Ni", "Ni", "Ni", "Ni", "Ni", "Ni", "Ni", "Ni", "Ni", "Ni", "Ni", "Ni", "Ni", "Ni", "Sc", "Sc", "Sc", "Sc", "Sc", "Ga", "Ni", "Ni", "Ni", "Ni", "Ni", "Sc", "Sc", "Sc", "Ga", "Ga", "Sb", "Ga", "Sb", "Sb", "Sc", "Sb", "As", "As", "As", "As", "Ga", "Ga", "Ga", "Ga", "Ga", "Ga", "Ga", "Ga", "Sb", "Sb", "Sb", "Sb", "As", "Ga", "As", "Ga", "As", "Ga", "As", "Ga", "Ga", "Sb", "Ga", "Sb", "Ga", "Sb", "Ga", "Sb", "As", "Ga", "As", "Ga", "As", "Ga", "As", "Ga", "Ga", "Sb", "Ga", "Sb", "Ga", "Sb", "Ga", "Sb", "As", "Ga", "As", "Ga", "As", "Ga", "As", "Ga", "Ga", "Sb", "Ga", "Sb", "Ga", "Sb", "Ga", "Sb", "As", "As", "As", "As", "Ga", "Ga", "Ga", "Ga", "Ga", "Ga", "Ga", "Sb", "Ga", "Sb", "Sb", "Sb", "Sc", "As", "As", "Ga", "As", "Ga", "As", "Ga", "Sc", "Sc", "Sc", "Ni", "Ni", "Ni", "Ni", "Ni", "Ga", "Ga", "Sc", "Sc", "Sc", "Sc", "Sc", "Ni", "Ni", "Ni", "Ni", "Ni", "Ni", "Ni", "Ni", "Ni", "Ni", "Ni", "Ni", "Ni", "Ni", "Ni", "Sc", "Sc", "Sc", "Sc", "Sc", "Ni", "Ni", "Ni", "Ni", "Ni", "Sc", "Sc", "Sc", "Sc", "Sc", "Ni", "Ni", "Ni", "Ni", "Ni", "Ni", "Ni", "Ni", "Ni", "Ni", "Ni", "Ni", "Ni", "Ni", "Ni", "Sc", "Sc", "Sc", "Sc", "Sc", "Ni", "Ni", "Ni", "Ni", "Ni", "Sc", "Sc", "Sc", "Sc", "Sc"], "cartesian_positions_angstrom": [[-3.07, 0.043, -15.912], [-5.186, -10.59, -15.86], [-3.007, -2.348, -15.864], [-7.23, 0.001, -15.861], [-11.41, -9.438, -15.81], [-5.159, -1.197, -15.819], [-3.046, -4.697, -15.76], [-7.232, -2.367, -15.762], [-9.298, -3.525, -15.767], [-7.266, -9.424, -15.736], [-3.096, -7.07, -15.704], [-9.339, -8.248, -15.669], [-7.23, -7.065, -15.615], [-5.156, -5.929, -15.59], [-7.232, -4.725, -15.594], [-0.84, -0.823, -14.317], [-9.646, -5.835, -14.179], [-4.977, -8.573, -14.185], [-4.81, -3.781, -14.082], [-9.686, -10.752, -14.177], [-3.68, -1.142, -13.868], [-6.447, -1.344, -13.8], [-6.878, -10.74, -13.787], [-10.718, -8.206, -13.714], [-2.185, -3.143, -13.758], [-6.61, -5.995, -13.535], [-7.948, -8.318, -13.368], [-7.915, -3.441, -13.322], [-3.924, -6.666, -11.942], [-7.695, -0.62, -11.879], [-5.211, -1.771, -11.878], [-11.124, -9.657, -11.782], [-8.216, -6.035, -11.615], [-5.903, -10.085, -11.641], [-2.087, -4.381, -11.604], [-2.243, -1.186, -11.543], [-5.853, -4.607, -11.384], [-8.349, -7.337, -9.458], [-8.328, -1.441, -9.45], [-4.129, -1.416, -9.45], [-4.158, -7.25, -9.298], [-6.214, -8.643, -9.407], [-10.495, -8.668, -9.384], [-6.252, -2.849, -9.375], [-2.071, -2.942, -9.319], [-8.33, -6.046, -7.325], [-8.348, -0.092, -7.318], [-4.15, -0.089, -7.298], [-4.203, -5.976, -7.245], [-10.42, -10.336, -7.352], [-6.254, -10.307, -7.357], [-2.069, -4.477, -7.259], [-6.282, -4.422, -7.29], [-8.351, -7.381, -5.22], [-10.439, -8.755, -5.22], [-4.176, -7.381, -5.22], [-6.264, -8.755, -5.22], [-4.176, -1.476, -5.22], [-6.264, -2.85, -5.22], [-8.351, -1.476, -5.22], [-2.088, -2.85, -5.22], [-8.351, -6.008, -3.132], [-10.439, -10.334, -3.132], [-4.176, -6.008, -3.132], [-6.264, -10.334, -3.132], [-4.176, -0.103, -3.132], [-6.264, -4.429, -3.132], [-8.351, -0.103, -3.132], [-2.088, -4.429, -3.132], [-8.351, -7.381, -1.044], [-10.439, -8.755, -1.044], [-4.176, -7.381, -1.044], [-6.264, -8.755, -1.044], [-4.176, -1.476, -1.044], [-6.264, -2.85, -1.044], [-8.351, -1.476, -1.044], [-2.088, -2.85, -1.044], [-8.351, -6.008, 1.044], [-10.439, -10.334, 1.044], [-4.176, -6.008, 1.044], [-6.264, -10.334, 1.044], [-4.176, -0.103, 1.044], [-6.264, -4.429, 1.044], [-8.351, -0.103, 1.044], [-2.088, -4.429, 1.044], [-8.351, -7.381, 3.132], [-10.439, -8.755, 3.132], [-4.176, -7.381, 3.132], [-6.264, -8.755, 3.132], [-4.176, -1.476, 3.132], [-6.264, -2.85, 3.132], [-8.351, -1.476, 3.132], [-2.088, -2.85, 3.132], [-8.351, -6.008, 5.22], [-10.439, -10.334, 5.22], [-4.176, -6.008, 5.22], [-6.264, -10.334, 5.22], [-4.176, -0.103, 5.22], [-6.264, -4.429, 5.22], [-8.351, -0.103, 5.22], [-2.088, -4.429, 5.22], [-4.201, -7.38, 7.256], [-4.192, -1.532, 7.275], [-8.358, -7.381, 7.277], [-8.334, -1.501, 7.302], [-10.448, -8.706, 7.265], [-2.082, -2.84, 7.294], [-6.269, -8.777, 7.316], [-6.294, -2.917, 7.397], [-3.948, -0.063, 9.207], [-8.22, -0.142, 9.366], [-4.252, -6.073, 9.362], [-10.328, -10.317, 9.309], [-8.541, -6.021, 9.366], [-6.005, -10.226, 9.458], [-2.23, -4.21, 9.546], [-6.394, -4.372, 9.657], [-8.022, -9.973, 11.366], [-4.378, -7.548, 11.405], [-8.544, -7.363, 11.512], [-10.728, -8.942, 11.594], [-8.445, -0.968, 11.686], [-4.717, -3.68, 11.703], [-4.326, -0.89, 11.681], [-8.11, -3.701, 11.79], [-2.354, -5.802, 11.938], [-2.214, -2.426, 12.44], [-10.594, -11.459, 13.11], [-3.758, -9.195, 13.544], [-7.685, -6.689, 13.598], [-7.841, -11.309, 13.567], [-7.654, -2.192, 13.587], [-3.669, -4.35, 13.648], [-6.461, -9.142, 13.658], [-6.405, -4.442, 13.69], [-4.901, -6.77, 14.011], [-0.986, 0.199, 14.006], [-9.306, -8.774, 14.103], [-4.93, -2.04, 14.183], [-9.178, -4.51, 14.298], [-7.103, -0.839, 15.543], [-11.283, -10.292, 15.528], [-0.832, -2.041, 15.561], [-9.202, -11.474, 15.57], [-2.928, -5.603, 15.616], [-2.926, -0.866, 15.577], [-2.901, -3.212, 15.609], [-5.007, -9.133, 15.616], [-2.948, -7.94, 15.658], [-7.108, -7.923, 15.67], [-7.095, -5.598, 15.723], [-7.1, -3.178, 15.714], [-4.986, -4.393, 15.716], [-7.145, -10.327, 15.682], [-9.185, -6.747, 15.743], [-9.173, -4.38, 17.213], [-5.018, -2.041, 17.143], [-5.014, -11.467, 17.035], [-9.18, -9.133, 17.094], [-5.043, -6.758, 17.1], [-6.393, -9.102, 17.628], [-10.617, -6.738, 17.641], [-6.417, -4.385, 17.681], [-2.207, -2.043, 17.579], [-10.575, -11.476, 17.554], [-7.785, -6.765, 18.183], [-3.621, -4.405, 18.138], [-7.781, -2.0, 18.135], [-7.763, -11.485, 18.113], [-3.615, -9.117, 18.105], [-5.697, -7.93, 19.656], [-9.89, -5.579, 19.659], [-5.698, -3.212, 19.652], [-1.52, -0.859, 19.567], [-9.866, -10.301, 19.576], [-5.689, -10.298, 19.581], [-9.882, -7.936, 19.605], [-5.702, -5.568, 19.657], [-1.531, -3.212, 19.635], [-5.69, -0.852, 19.598], [-7.784, -9.117, 19.615], [-3.617, -6.746, 19.654], [-7.794, -4.395, 19.685], [-3.6, -2.033, 19.6], [-11.956, -11.485, 19.563], [-7.8, -6.733, 21.157], [-3.607, -4.368, 21.131], [-7.811, -2.063, 21.099], [-7.754, -11.489, 21.069], [-3.611, -9.113, 21.062], [-5.0, -11.497, 21.532], [-9.177, -9.109, 21.579], [-4.997, -6.709, 21.667], [-9.225, -4.396, 21.679], [-4.951, -2.058, 21.627], [-6.346, -9.102, 22.14], [-10.601, -6.723, 22.179], [-6.339, -4.393, 22.198], [-2.211, -2.034, 22.228], [-10.552, -11.516, 22.062]]}}, {"contact_face": "(110)", "contact_strains_percent": [5.6, 5.6], "area_angstrom2": 74.0, "formula": "As20Ga39Ni39Sb18Sc25", "electron_barrier_eV": -0.03, "hole_barrier_eV": 0.44, "interface_energy_J_per_m2": -0.09, "rough_electron_barriers_at_the_semiconductors_upper_and_lower_faces_from_the_field_in_its_middle_eV": [-0.13, 0.07], "k_mesh": [4, 4, 1], "largest_force_eV_per_angstrom": 0.051, "relaxation_settled": true, "thickest_mixed_layer_angstrom": 3.2, "contact_atoms": 64, "contact_atoms_over_3.6_angstrom_from_the_semiconductors": 30, "structure_from_the_learned_potential": {"lattice_angstrom": [[4.176, 5.905, 0.0], [-8.351, 5.905, 0.0], [1.036, 2.363, 38.504]], "species": ["Ni", "Ni", "Ni", "Sc", "Sc", "Ni", "Sc", "Sc", "Ni", "Ni", "Ni", "Ga", "Sc", "Sc", "Ni", "Sc", "Ga", "Ni", "As", "Sc", "As", "Ga", "Sb", "Ga", "Ga", "Sb", "Ga", "Sb", "As", "As", "Ga", "As", "Ga", "Ga", "Ga", "Ga", "Ga", "Sb", "Sb", "Sb", "As", "Ga", "As", "Ga", "As", "Ga", "Ga", "Sb", "Ga", "Sb", "Ga", "Sb", "As", "Ga", "As", "Ga", "As", "Ga", "Ga", "Sb", "Ga", "Sb", "Ga", "Sb", "As", "Ga", "As", "Ga", "As", "Ga", "Ga", "Sb", "Ga", "Sb", "Ga", "Sb", "As", "As", "As", "Ga", "Ga", "Ga", "Ga", "Ga", "Ga", "Sb", "Sb", "Sb", "Sc", "As", "As", "As", "Ga", "Ni", "Sc", "Sc", "Sc", "Sc", "Ga", "Ni", "Ni", "Ga", "Ni", "Ni", "Ni", "Ni", "Ni", "Sc", "Ni", "Ni", "Sc", "Sc", "Sc", "Ni", "Ni", "Ni", "Ni", "Ni", "Ni", "Sc", "Sc", "Sc", "Sc", "Ni", "Ni", "Ni", "Ni", "Ni", "Ni", "Ni", "Ni", "Sc", "Sc", "Sc", "Sc", "Ni", "Ni", "Ni", "Ni", "Ni", "Ni"], "cartesian_positions_angstrom": [[-1.684, 4.806, -16.705], [0.416, 3.374, -16.559], [-3.727, 6.317, -16.532], [-3.252, 9.286, -16.46], [3.938, 6.345, -16.411], [-5.812, 7.809, -16.345], [0.856, 6.262, -16.367], [-4.189, 3.474, -16.294], [-1.668, 7.229, -15.502], [2.631, 4.111, -15.266], [-1.664, 2.624, -15.271], [-5.973, 5.649, -15.178], [-1.692, 5.099, -14.245], [0.96, 2.308, -14.222], [-1.941, 9.188, -14.074], [-4.099, 7.52, -14.043], [-3.896, 10.554, -13.833], [2.882, 6.481, -13.884], [1.018, 5.03, -13.887], [0.234, 7.68, -13.584], [-4.251, 4.622, -13.476], [-1.477, 2.874, -12.839], [-2.12, 7.612, -11.788], [-4.126, 11.782, -11.618], [-0.518, 5.203, -11.597], [-6.227, 7.572, -11.62], [-4.202, 5.891, -11.328], [1.834, 7.008, -11.136], [-4.122, 10.404, -9.47], [-4.144, 4.436, -9.347], [-2.084, 8.987, -9.478], [-0.032, 4.364, -9.321], [-6.198, 9.018, -9.446], [-2.092, 3.005, -9.287], [-4.138, 11.694, -7.324], [-0.034, 5.808, -7.284], [-4.182, 5.832, -7.278], [-2.093, 7.412, -7.362], [-6.257, 7.42, -7.345], [2.087, 7.32, -7.236], [-4.176, 4.429, -5.22], [-2.088, 8.96, -5.22], [-4.176, 10.334, -5.22], [2.088, 3.055, -5.22], [0.0, 4.429, -5.22], [-2.088, 3.055, -5.22], [-4.176, 5.803, -3.132], [-2.088, 7.381, -3.132], [-4.176, 11.708, -3.132], [-6.264, 7.381, -3.132], [0.0, 5.803, -3.132], [2.088, 7.381, -3.132], [-4.176, 4.429, -1.044], [-2.088, 8.96, -1.044], [-4.176, 10.334, -1.044], [2.088, 3.055, -1.044], [0.0, 4.429, -1.044], [-2.088, 3.055, -1.044], [-4.176, 5.803, 1.044], [-2.088, 7.381, 1.044], [-4.176, 11.708, 1.044], [-6.264, 7.381, 1.044], [0.0, 5.803, 1.044], [2.088, 7.381, 1.044], [-4.176, 4.429, 3.132], [-2.088, 8.96, 3.132], [-4.176, 10.334, 3.132], [2.088, 3.055, 3.132], [0.0, 4.429, 3.132], [-2.088, 3.055, 3.132], [-4.176, 5.803, 5.22], [-2.088, 7.381, 5.22], [-4.176, 11.708, 5.22], [-6.264, 7.381, 5.22], [0.0, 5.803, 5.22], [2.088, 7.381, 5.22], [-4.139, 10.348, 7.233], [-0.013, 4.39, 7.279], [-4.191, 4.421, 7.315], [-6.241, 8.972, 7.319], [-2.079, 8.948, 7.317], [-2.114, 2.992, 7.377], [-4.038, 11.928, 9.104], [-0.056, 5.879, 9.23], [-4.229, 5.798, 9.392], [-2.121, 7.398, 9.47], [-6.223, 7.62, 9.651], [2.111, 7.482, 9.671], [2.238, 4.683, 10.582], [-3.512, 10.47, 11.096], [-4.2, 4.004, 11.235], [-0.314, 4.543, 11.43], [-4.233, 8.191, 11.932], [-1.958, 8.654, 11.591], [-2.09, 2.738, 12.498], [-2.793, 5.829, 12.453], [-5.935, 5.718, 12.692], [1.18, 2.761, 12.832], [-0.463, 7.3, 12.822], [1.401, 5.805, 12.897], [-5.006, 10.204, 12.95], [-0.597, 0.61, 13.797], [-4.662, 3.655, 13.657], [-0.724, 5.027, 13.799], [-4.898, 7.887, 14.045], [-0.607, 2.812, 14.983], [-6.901, 7.093, 15.085], [-3.225, 10.09, 15.049], [-2.709, 4.243, 15.006], [-4.769, 5.692, 15.075], [0.988, 7.27, 15.179], [1.995, 4.302, 15.228], [-2.187, 7.173, 15.159], [-0.626, 4.996, 16.167], [-4.827, 7.883, 16.313], [-0.659, 0.546, 16.229], [-4.834, 3.428, 16.057], [1.45, 5.718, 17.421], [-2.724, 8.675, 17.366], [0.919, 2.666, 17.445], [-3.316, 5.625, 17.393], [-6.349, 5.714, 17.429], [-2.094, 2.886, 17.41], [-0.648, 7.179, 17.374], [-4.783, 10.146, 17.411], [-0.605, 9.448, 18.422], [3.551, 6.441, 18.564], [-0.631, 4.956, 18.539], [-4.779, 7.965, 18.634], [-2.728, 4.238, 19.708], [-6.889, 7.2, 19.723], [0.934, 7.168, 19.643], [-3.283, 10.056, 19.748], [2.001, 4.283, 19.766], [-2.188, 7.19, 19.658], [-4.788, 5.718, 19.725], [-0.647, 2.734, 19.735], [-4.84, 7.861, 20.972], [-0.682, 4.908, 20.901], [-4.801, 3.464, 20.742], [-0.587, 0.537, 20.898]]}, "structure_relaxed_in_r2scan": {"lattice_angstrom": [[4.176, 5.905, 0.0], [-8.351, 5.905, 0.0], [1.032, 2.37, 38.468]], "species": ["Ni", "Ni", "Ni", "Sc", "Sc", "Ni", "Sc", "Sc", "Ni", "Ni", "Ni", "Ga", "Sc", "Sc", "Ni", "Sc", "Ga", "Ni", "As", "Sc", "As", "Ga", "Sb", "Ga", "Ga", "Sb", "Ga", "Sb", "As", "As", "Ga", "As", "Ga", "Ga", "Ga", "Ga", "Ga", "Sb", "Sb", "Sb", "As", "Ga", "As", "Ga", "As", "Ga", "Ga", "Sb", "Ga", "Sb", "Ga", "Sb", "As", "Ga", "As", "Ga", "As", "Ga", "Ga", "Sb", "Ga", "Sb", "Ga", "Sb", "As", "Ga", "As", "Ga", "As", "Ga", "Ga", "Sb", "Ga", "Sb", "Ga", "Sb", "As", "As", "As", "Ga", "Ga", "Ga", "Ga", "Ga", "Ga", "Sb", "Sb", "Sb", "Sc", "As", "As", "As", "Ga", "Ni", "Sc", "Sc", "Sc", "Sc", "Ga", "Ni", "Ni", "Ga", "Ni", "Ni", "Ni", "Ni", "Ni", "Sc", "Ni", "Ni", "Sc", "Sc", "Sc", "Ni", "Ni", "Ni", "Ni", "Ni", "Ni", "Sc", "Sc", "Sc", "Sc", "Ni", "Ni", "Ni", "Ni", "Ni", "Ni", "Ni", "Ni", "Sc", "Sc", "Sc", "Sc", "Ni", "Ni", "Ni", "Ni", "Ni", "Ni"], "cartesian_positions_angstrom": [[-1.68, 4.788, -16.702], [0.413, 3.396, -16.541], [-3.71, 6.314, -16.513], [-3.241, 9.273, -16.433], [3.927, 6.315, -16.397], [-5.777, 7.831, -16.378], [0.808, 6.278, -16.391], [-4.191, 3.484, -16.282], [-1.668, 7.238, -15.472], [2.645, 4.102, -15.242], [-1.66, 2.609, -15.252], [-5.997, 5.668, -15.183], [-1.698, 5.092, -14.266], [0.939, 2.31, -14.253], [-1.945, 9.144, -14.022], [-4.14, 7.543, -14.03], [-3.88, 10.585, -13.844], [2.844, 6.506, -13.889], [1.004, 5.036, -13.894], [0.248, 7.675, -13.582], [-4.264, 4.612, -13.487], [-1.443, 2.887, -12.787], [-2.123, 7.623, -11.78], [-4.14, 11.74, -11.621], [-0.53, 5.213, -11.628], [-6.246, 7.551, -11.629], [-4.203, 5.889, -11.337], [1.838, 6.999, -11.116], [-4.128, 10.396, -9.452], [-4.141, 4.439, -9.341], [-2.075, 8.987, -9.469], [-0.037, 4.366, -9.34], [-6.211, 9.015, -9.459], [-2.086, 3.001, -9.306], [-4.14, 11.7, -7.324], [-0.024, 5.8, -7.294], [-4.181, 5.836, -7.279], [-2.083, 7.407, -7.353], [-6.257, 7.425, -7.349], [2.088, 7.332, -7.24], [-4.176, 4.429, -5.22], [-2.088, 8.96, -5.22], [-4.176, 10.334, -5.22], [2.088, 3.055, -5.22], [0.0, 4.429, -5.22], [-2.088, 3.055, -5.22], [-4.176, 5.803, -3.132], [-2.088, 7.381, -3.132], [-4.176, 11.708, -3.132], [-6.264, 7.381, -3.132], [0.0, 5.803, -3.132], [2.088, 7.381, -3.132], [-4.176, 4.429, -1.044], [-2.088, 8.96, -1.044], [-4.176, 10.334, -1.044], [2.088, 3.055, -1.044], [0.0, 4.429, -1.044], [-2.088, 3.055, -1.044], [-4.176, 5.803, 1.044], [-2.088, 7.381, 1.044], [-4.176, 11.708, 1.044], [-6.264, 7.381, 1.044], [0.0, 5.803, 1.044], [2.088, 7.381, 1.044], [-4.176, 4.429, 3.132], [-2.088, 8.96, 3.132], [-4.176, 10.334, 3.132], [2.088, 3.055, 3.132], [0.0, 4.429, 3.132], [-2.088, 3.055, 3.132], [-4.176, 5.803, 5.22], [-2.088, 7.381, 5.22], [-4.176, 11.708, 5.22], [-6.264, 7.381, 5.22], [0.0, 5.803, 5.22], [2.088, 7.381, 5.22], [-4.14, 10.351, 7.231], [-0.01, 4.381, 7.259], [-4.182, 4.423, 7.3], [-6.236, 8.968, 7.33], [-2.081, 8.949, 7.332], [-2.113, 2.986, 7.383], [-4.055, 11.919, 9.12], [-0.039, 5.862, 9.224], [-4.213, 5.788, 9.383], [-2.096, 7.39, 9.475], [-6.219, 7.597, 9.636], [2.101, 7.481, 9.666], [2.226, 4.642, 10.608], [-3.514, 10.468, 11.129], [-4.206, 4.03, 11.212], [-0.313, 4.535, 11.426], [-4.236, 8.175, 11.948], [-1.944, 8.652, 11.582], [-2.125, 2.738, 12.501], [-2.745, 5.827, 12.397], [-5.934, 5.726, 12.71], [1.157, 2.779, 12.902], [-0.471, 7.298, 12.838], [1.402, 5.797, 12.866], [-5.009, 10.193, 12.974], [-0.609, 0.627, 13.784], [-4.673, 3.644, 13.668], [-0.698, 5.014, 13.809], [-4.909, 7.884, 14.048], [-0.598, 2.811, 15.0], [-6.904, 7.07, 15.099], [-3.231, 10.095, 15.052], [-2.712, 4.269, 15.003], [-4.769, 5.698, 15.079], [0.97, 7.276, 15.187], [2.003, 4.325, 15.241], [-2.207, 7.174, 15.13], [-0.646, 5.011, 16.169], [-4.814, 7.883, 16.298], [-0.662, 0.545, 16.24], [-4.826, 3.437, 16.06], [1.449, 5.716, 17.425], [-2.721, 8.67, 17.353], [0.924, 2.659, 17.432], [-3.33, 5.626, 17.379], [-6.353, 5.714, 17.434], [-2.068, 2.897, 17.391], [-0.653, 7.178, 17.363], [-4.786, 10.14, 17.417], [-0.612, 9.452, 18.419], [3.553, 6.444, 18.564], [-0.634, 4.96, 18.534], [-4.78, 7.957, 18.618], [-2.725, 4.237, 19.699], [-6.889, 7.192, 19.721], [0.94, 7.163, 19.604], [-3.273, 10.048, 19.736], [1.994, 4.271, 19.753], [-2.19, 7.189, 19.63], [-4.788, 5.708, 19.72], [-0.636, 2.744, 19.719], [-4.814, 7.872, 20.94], [-0.68, 4.913, 20.89], [-4.781, 3.443, 20.736], [-0.592, 0.562, 20.889]]}}], "notes_on_the_results": {"notes": ["at electron barriers under 0.19 eV the Fermi level is inside r²SCAN's own conduction band, whose electrons may hold the barrier up", "in all of its cells the two crystals have mixed, so the interface isn't abrupt: the barrier there is that of the mixed layer found, and not of the contact's own crystal and face, and the interface energy includes the heat of that reaction, as far as this thin cell and short search let it go", "the search could add or remove atoms at the chemical potentials given, as if from a reservoir, and the interface energy includes what that gained; had the two crystals been their only source, with pure elements left over or the alloy's proportions shifted, the same cells would give 0.53 J/m², or less if those elements reacted in turn"]}, "run_times": ["structure search with the learned potential PET-MAD, 3 runs (141 to 206 atoms): 795 to 1,298 s each on 16 vCPUs (AMD EPYC).", "r²SCAN relaxation in our DFT code, 2 runs (200 to 206 atoms): 166 to 241 s each on 60 vCPUs (AMD EPYC, Intel Xeon).", "r²SCAN single point in our DFT code (206 atoms): 563 s on 60 vCPUs (AMD EPYC).", "r²SCAN single point in our DFT code, 2 runs (141 to 200 atoms): 161 to 227 s each on 60 vCPUs (AMD EPYC, Intel Xeon).", "r²SCAN relaxation in our DFT code (141 atoms): 484 s on 16 vCPUs (Intel Xeon)."]}